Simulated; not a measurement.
{"formula": "Li3Tb2HoSe6", "space_group": "C2/m", "property": "relaxed structure and formation energy", "method": {"name": "r²SCAN", "program": "our DFT code", "known_error": "On compounds of trivalent lanthanides with 4f in the core in our tests, it missed measured volumes by 1.5% and five formation enthalpies by 0.1 eV per atom on average. Its competing phases and elements may have used any of our builds. Put on one zero, their energies agreed within 0.13 meV per atom in nine of ten, but about one magnetic run in fifty ended in another state."}, "notes": ["A learned potential took the relaxation's first steps, and DFT finished it. No distortion of lower symmetry was looked for, except any that an order of spins or orbitals brings, so the crystal may be unstable against one.", "The hull is built from a list of measured and predicted phases of these elements, in the same method. Most of those were relaxed by a learned potential and then loosely by DFT, which in a few left the potential's cell as it was.", "A label such as Li1 counts that element's sites, in the structure's order.", "The formation energy is relative to bcc Li, hcp Tb (taken without spin, though weak 5d moments would lower that metal by about 20 meV per atom in r²SCAN with 4f frozen), hcp Ho (taken without spin, though weak 5d moments would lower that metal by about 20 meV per atom in r²SCAN with 4f frozen) and trigonal Se.", "Our list of phases has no other structure of this formula, so none was compared.", "Tb and Ho are calculated as trivalent, with their 4f electrons held in the core, so those moments and levels are left out. Their PAW files are pslibrary's, regenerated with an added f projector that was set by agreement with VASP.", "Holding 4f in the core leaves false steps in formation energy from one lanthanide to the next. The energy above the hull mostly cancels these steps. A frozen 4f shell overstates the lanthanides' contraction. In our r²SCAN tests against measured cells, insulators' volumes were typically 2% too large with Pr or Nd and 1 to 2% too small with Dy to Tm, against 0.5% too large with Y, La or Lu.", "The gap in r²SCAN is typically 20 to 30% too narrow, by our tests."], "structure": {"cell": {"a": 7.035, "b": 12.185, "c": 6.9, "beta": 109.86}, "sites": [["Li", "2a", 0, 0, 0], ["Li", "4g", 0, 0.334, 0], ["Tb", "4h", 0, 0.1667, 0.5], ["Ho", "2d", 0, 0.5, 0.5], ["Se", "4i", 0.2528, 0, 0.7513], ["Se", "8j", 0.2506, 0.1655, 0.2483]], "relaxed_in": "r²SCAN", "before_relaxation": {"source": "a calculated one from the Alexandria database", "space_group": "C2/m", "cell": {"a": 7.06, "b": 12.229, "c": 6.912, "beta": 109.91}, "sites": [["Li", "2a", 0, 0, 0], ["Li", "4g", 0, 0.3336, 0], ["Tb", "4h", 0, 0.1667, 0.5], ["Ho", "2d", 0, 0.5, 0.5], ["Se", "4i", 0.2532, 0, 0.7532], ["Se", "8j", 0.2499, 0.1656, 0.2464]]}}, "values": {"formation_energy_eV_per_atom": -1.962, "energy_above_hull_meV_per_atom": 0, "band_gap_eV": 1.94, "gap_is_direct": false, "least_direct_gap_eV": 2.5, "density_g_per_cm3": 5.84, "volume_Å3_per_atom": 23.18, "magnetic_order_without_4f_moments": "none", "dimensions_of_bonding": 3, "is_polar": false, "nearest_neighbours_Å": {"Li–Se": 2.83, "Ho–Se": 2.84, "Tb–Se": 2.86}, "neighbours": {"Li1": "6 Se (4 at 2.84 and 2 at 2.86 Å) [LiSe₆ octahedron]", "Li2": "6 Se (2 at 2.83, 2 at 2.84 and 2 at 2.87 Å) [LiSe₆ octahedron]", "Tb": "6 Se at 2.86 Å [TbSe₆ octahedron]", "Ho": "6 Se at 2.84 Å [HoSe₆ octahedron]", "Se1": "3 Li (2 at 2.83 and 1 at 2.86 Å), 1 Ho at 2.84 Å and 2 Tb at 2.86 Å", "Se2": "3 Li (2 at 2.84 and 1 at 2.87 Å), 1 Ho at 2.84 Å and 2 Tb at 2.86 Å"}, "shortest_distances_of_other_pairs_Å": {"Li–Ho": 4.0}, "lowest_mixture_of_other_formulas": [{"formula": "LiTbSe2", "space_group": "R-3m", "share_of_atoms": 0.667, "formation_energy_eV_per_atom": -1.961, "structure_is_from": "the Materials Project"}, {"formula": "LiHoSe2", "space_group": "R-3m", "share_of_atoms": 0.333, "formation_energy_eV_per_atom": -1.963, "structure_is_from": "the Materials Project"}], "energy_above_that_mixture_meV_per_atom": 0}, "notes_on_the_results": {"notes": ["Through its 6 Se, each Li shares edges with 6 Li, 4 Tb and 2 Ho, and corners with 4 Tb and 2 Ho. Through its 6 Se, Tb shares edges with 6 Li, 3 Tb and 3 Ho, and corners with 6 Li. Through its 6 Se, Ho shares edges with 6 Li and 6 Tb, and corners with 6 Li.", "No moments survive from a start with parallel spins.", "The band gap is indirect, from a point near k = (0.09, 0, −0.03) to the zone-boundary point k = (0.5, 0.5, −0.5). The least direct gap lies at the zone-boundary point k = (0.5, 0.5, −0.5). Here k is in the reciprocal axes of the conventional cell."]}, "run_times": {"relaxation_and_ground_state": ["The learned potential PET-OMat, first guess at the structure, which DFT may not use (12 atoms): 12 s on 4 vCPUs (Intel Xeon).", "Our DFT code, r²SCAN single point, 2 runs (12 atoms): 38 s (135 k-points) and 53 s (36 k-points, spin-polarised) on 4 vCPUs (Intel Xeon).", "Our DFT code, r²SCAN relaxation (12 atoms, 36 k-points, 6 steps): 25 s on 4 vCPUs (Intel Xeon).", "Our DFT code, r²SCAN single point with band energies (12 atoms, 36 k-points, bands at 65 k-points): 6 s on 16 vCPUs (AMD EPYC).", "Our DFT code, r²SCAN single point with band energies, 3 runs (12 atoms, 36 k-points): from 19 s (bands at 32 k-points) to 43 s (bands at 45 k-points) on 4 vCPUs (Intel Xeon), summing to 83 s.", "Together these used 16 vCPU-minutes."]}}